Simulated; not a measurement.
{"material": "amorphous SiO₂/largely crystalline HfO₂ with an oxide layer of 75% Eu and 25% Pr", "family": "dipole layers between amorphous silica and largely crystalline hafnia", "design": {"dopant": "Eu", "codopant": "Pr", "share": 25}, "added_cations_1e14_per_cm2": {"Eu": 5.44, "Pr": 1.81}, "method": "Learned potentials made this structure. NEP89 quenched the two films, and PET-MAD relaxed them, and then, with every mass set to 25 u, melted the middle of the stack at 5000 K, held it at 3200 K for 4.5 ps, cooled it to 1400 K in 9 ps and then to 100 K, and relaxed it. r²SCAN in VASP at 420 eV (PAW, Γ point, dipole correction) then relaxed it for up to 12 steps, towards 0.12 eV/Å. Atoms tagged 0 stayed where the potentials put them, and those tagged 2 moved as one body. A threshold shift is the vacuum step of a blank, which is the same stack with a layer of HfO₂, less this stack's. The learned potential is poor for open 4f shells, so it melted Y in place of Eu, and only the DFT relaxation tells the two apart. There Eu is trivalent, with its 4f electrons held in the core, so their levels are left out of the gap. The learned potential is poor for open 4f shells, so it melted La in place of Pr, and only the DFT relaxation tells the two apart. There Pr is trivalent, with its 4f electrons held in the core, so their levels are left out of the gap. Our DFT code has no PAW file of Eu, Gd or Yb with 4f in the core, so VASP calculated these cells. The undoped ones are our DFT code's.", "check_against_measurements": "This method missed its check: for six elements, differences between mean shifts were 0.32 V off, where 0.25 was allowed and predicting no change gives 0.44. That supports a large change's direction, and not its size. The other quantities are unchecked. No measured shift was compared for Eu. No measured shift was compared for Pr.", "limits": "There is no silicon channel, gate metal or fixed charge, and the layer was put at the interface by hand. The potentials have no explicit long-range electrostatics. PET-MAD's energies favour large dipoles more than r²SCAN's do, so it probably exaggerates differences between layers. The slab's free faces can set its gap. The melt's height is fixed by an assumed volume for each oxide, which the added thickness mostly repeats.", "note": "This is one small glass. Its step scatters from glass to glass by 0.6 to 1.2 V, depending on the layer, so only the mean of many is a prediction. A state's shares are of its weight inside VASP's PAW spheres, and another division would give other shares.", "caution": "Some of these results are doubtful; see the notes after them.", "zero_of_the_shifts": "The blank only adds HfO₂ to HfO₂, which should shift nothing, yet its vacuum step lies 0.26 ± 0.05 V from that of the stack with no layer, for an unknown cause. So the zero of these shifts is unsure by about that much, and those from the blank were mostly more negative than the measured ones.", "threshold_shift_of_all_cells_V": {"mean": -0.383, "standard_error": 0.066, "cells": 128, "mean_from_the_stack_with_no_layer": -0.118}, "r2SCAN": {"vacuum_step_hafnia_less_silica_eV": -1.052, "slab_gap_eV": 4.17, "highest_filled_state_shares": {"O": 0.88, "Si": 0.0, "Hf": 0.04, "Eu": 0.08, "Pr": 0.01}, "lowest_empty_state_shares": {"O": 0.14, "Si": 0.0, "Hf": 0.86, "Eu": 0.0, "Pr": 0.0}, "threshold_shift_V": 0.136, "largest_force_left_eV_per_angstrom": 0.215, "dopants": {"Eu": {"effective_coordination_number": 5.12, "oxygen_bond_angstrom": 2.304, "share_of_its_oxygens_on_Si": 0.54, "share_of_its_oxygens_on_Hf": 0.54}, "Pr": {"effective_coordination_number": 4.5, "oxygen_bond_angstrom": 2.359, "share_of_its_oxygens_on_Si": 0.78, "share_of_its_oxygens_on_Hf": 0.11}}, "Si_O_Si_bridges": 39, "oxygens_on_one_Si": 17, "O_O_bonds": 0}, "structure_from_the_learned_potentials": {"cell_angstrom": [10.5, 10.5, 30.0], "elements": "O O O O O O O O O O Si O O Si O Si O Si Si Si O O Si O Si Si O O O O O O O O O Si Si Si Si O O O O Si Si Si Si O O O O O O Si O Si Si Si O Si Si O O O Si O O O O O O O O O Hf O O Hf O O O O Hf Hf O Hf Hf O O O O O O O Hf Hf Hf O O O Hf O O O O Hf O O O O O Hf Hf O O O O Hf O O O Hf Hf O O Hf Hf O O O Hf O Hf O O Hf Hf O Hf O Hf O O O O O Eu O O Eu O O O O O Eu Eu O O Eu Pr Eu Pr O", "tags": "11111101011001100110110011000111111010000000110010101101010001010100000021221212222211112112111112211221111222121222221121212211222221111121221111111111111111111111", "positions_angstrom": [[2.213, 5.051, 11.695], [2.174, 7.67, 12.257], [9.074, 10.112, 10.994], [1.035, 0.491, 10.597], [10.119, 5.211, 11.418], [3.959, 0.348, 14.952], [4.453, 9.65, 7.124], [10.224, 9.307, 13.16], [8.537, 1.467, 6.676], [8.33, 6.924, 11.226], [3.102, 6.344, 12.136], [7.376, 3.233, 5.363], [0.946, 4.693, 7.364], [5.177, 6.573, 14.277], [5.988, 0.243, 11.023], [6.876, 3.673, 9.286], [5.668, 2.308, 6.888], [5.937, 9.33, 11.784], [1.642, 2.068, 10.707], [7.638, 4.477, 6.404], [7.642, 4.6, 10.369], [6.975, 2.12, 9.712], [7.037, 1.801, 6.148], [3.736, 7.984, 9.183], [2.813, 1.244, 15.73], [10.24, 10.266, 9.909], [4.227, 7.091, 6.776], [0.634, 2.072, 6.956], [2.06, 8.692, 7.258], [8.638, 6.79, 13.894], [3.768, 6.091, 13.608], [4.287, 6.292, 11.03], [8.606, 0.894, 13.439], [0.705, 2.881, 11.814], [6.562, 10.152, 17.329], [10.15, 5.696, 7.388], [7.709, 8.972, 17.398], [1.544, 3.213, 7.694], [5.978, 0.838, 9.535], [6.539, 0.26, 5.771], [0.088, 8.867, 9.09], [5.784, 6.479, 8.753], [7.687, 3.846, 7.902], [4.573, 2.698, 8.014], [7.692, 7.257, 12.7], [4.952, 7.217, 9.925], [0.469, 8.68, 7.508], [9.09, 5.178, 6.263], [5.991, 8.242, 10.597], [5.279, 3.87, 8.928], [4.685, 9.283, 12.721], [10.352, 9.984, 6.732], [2.994, 1.695, 11.466], [8.934, 10.091, 12.621], [9.738, 0.863, 8.863], [0.817, 4.444, 12.239], [5.798, 6.813, 7.146], [8.92, 5.616, 10.409], [4.536, 1.378, 8.969], [9.944, 0.983, 7.262], [3.575, 8.362, 7.594], [6.18, 6.839, 12.987], [6.461, 5.6, 6.317], [1.489, 1.068, 14.787], [6.073, 9.755, 6.987], [7.479, 9.004, 12.603], [9.519, 5.755, 8.881], [6.605, 8.215, 6.835], [3.15, 3.108, 7.353], [6.627, 10.364, 8.403], [1.504, 2.949, 9.281], [10.481, 7.232, 6.991], [4.631, 1.094, 22.82], [1.083, 9.983, 18.99], [1.129, 7.815, 24.21], [1.126, 9.069, 22.626], [10.031, 0.594, 17.106], [6.378, 5.23, 23.109], [7.138, 7.478, 17.757], [1.131, 6.343, 22.822], [6.377, 3.855, 24.58], [8.125, 9.071, 22.627], [9.878, 5.232, 23.11], [4.631, 2.563, 24.211], [8.229, 5.123, 19.272], [1.134, 3.468, 20.518], [9.939, 0.912, 19.097], [4.492, 4.754, 18.98], [8.128, 6.346, 22.819], [6.518, 7.648, 20.503], [2.894, 2.348, 20.728], [1.132, 3.817, 22.63], [6.463, 10.199, 20.835], [8.708, 8.813, 16.177], [2.858, 6.121, 19.154], [1.167, 8.736, 20.533], [2.819, 0.866, 19.211], [2.88, 1.416, 24.637], [2.878, 3.856, 24.588], [9.797, 7.604, 20.577], [8.11, 3.496, 20.505], [9.874, 1.417, 24.637], [2.881, 6.667, 24.637], [6.268, 4.93, 20.922], [9.826, 10.2, 20.945], [6.258, 6.006, 19.079], [1.017, 7.459, 15.447], [6.378, 9.107, 24.585], [8.129, 1.098, 22.811], [4.629, 6.345, 22.818], [2.89, 7.62, 20.726], [9.876, 10.481, 23.11], [4.589, 3.481, 20.538], [6.377, 6.664, 24.636], [9.879, 6.666, 24.636], [4.635, 9.07, 22.625], [4.626, 3.818, 22.628], [2.878, 10.481, 23.11], [4.562, 7.297, 18.862], [9.839, 2.426, 20.624], [1.128, 1.093, 22.826], [4.637, 8.657, 20.463], [4.63, 7.815, 24.209], [1.191, 7.414, 18.863], [2.879, 9.108, 24.578], [8.129, 2.565, 24.206], [6.256, 0.933, 19.206], [8.048, 1.859, 18.93], [8.129, 3.823, 22.624], [6.383, 1.414, 24.634], [8.128, 7.815, 24.211], [9.877, 3.858, 24.581], [6.381, 10.478, 23.109], [2.836, 4.923, 20.929], [1.092, 4.785, 18.934], [10.042, 6.042, 19.275], [8.169, 8.788, 20.631], [4.534, 9.991, 18.969], [1.129, 2.566, 24.214], [2.838, 10.162, 20.931], [2.88, 5.228, 23.114], [9.874, 9.108, 24.582], [10.012, 4.892, 21.032], [6.512, 4.833, 17.469], [1.152, 2.05, 18.945], [5.014, 7.821, 15.28], [4.585, 9.43, 16.577], [8.574, 9.492, 18.748], [2.786, 0.349, 17.137], [4.522, 4.337, 16.681], [9.814, 6.455, 17.301], [3.145, 2.791, 16.028], [4.613, 2.049, 18.835], [5.812, 5.321, 15.08], [9.488, 4.075, 15.922], [7.971, 5.718, 16.117], [0.913, 5.303, 16.122], [2.87, 5.673, 17.109], [6.34, 2.401, 20.701], [0.22, 8.741, 17.008], [9.776, 1.831, 15.25], [0.327, 7.274, 13.465], [2.701, 10.346, 12.831], [0.695, 4.925, 13.784]]}, "structure_after_r2SCAN": {"cell_angstrom": [10.5, 10.5, 30.0], "elements": "O O O O O O O O O O Si O O Si O Si O Si Si Si O O Si O Si Si O O O O O O O O O Si Si Si Si O O O O Si Si Si Si O O O O O O Si O Si Si Si O Si Si O O O Si O O O O O O O O O Hf O O Hf O O O O Hf Hf O Hf Hf O O O O O O O Hf Hf Hf O O O Hf O O O O Hf O O O O O Hf Hf O O O O Hf O O O Hf Hf O O Hf Hf O O O Hf O Hf O O Hf Hf O Hf O Hf O O O O O Eu O O Eu O O O O O Eu Eu O O Eu Pr Eu Pr O", "tags": "11111101011001100110110011000111111010000000110010101101010001010100000021221212222211112112111112211221111222121222221121212211222221111121221111111111111111111111", "positions_angstrom": [[2.092, 4.968, 11.585], [2.136, 7.598, 12.128], [9.014, 10.05, 10.96], [1.017, 0.419, 10.581], [10.046, 5.135, 11.401], [3.774, 0.226, 14.848], [4.453, 9.65, 7.124], [10.086, 9.15, 13.126], [8.537, 1.467, 6.676], [8.329, 6.932, 11.15], [3.017, 6.24, 12.008], [7.376, 3.233, 5.363], [0.946, 4.693, 7.364], [5.113, 6.254, 14.098], [5.995, 0.187, 11.003], [6.876, 3.673, 9.286], [5.668, 2.308, 6.888], [5.873, 9.283, 11.773], [1.63, 2.0, 10.659], [7.638, 4.477, 6.404], [7.612, 4.605, 10.367], [6.973, 2.119, 9.72], [7.037, 1.801, 6.148], [3.736, 7.984, 9.183], [2.501, 0.94, 15.618], [10.196, 10.239, 9.902], [4.227, 7.091, 6.776], [0.634, 2.072, 6.956], [2.06, 8.692, 7.258], [8.52, 6.556, 13.764], [3.654, 5.918, 13.468], [4.208, 6.171, 10.918], [8.403, 0.73, 13.372], [0.615, 2.751, 11.72], [6.378, 9.703, 17.189], [10.15, 5.696, 7.388], [7.51, 8.505, 17.259], [1.544, 3.213, 7.694], [5.978, 0.838, 9.535], [6.539, 0.26, 5.771], [0.088, 8.867, 9.09], [5.784, 6.479, 8.753], [7.687, 3.846, 7.902], [4.573, 2.698, 8.014], [7.594, 7.128, 12.606], [4.917, 7.165, 9.913], [0.469, 8.68, 7.508], [9.09, 5.178, 6.263], [5.938, 8.18, 10.606], [5.279, 3.87, 8.928], [4.613, 9.226, 12.688], [10.352, 9.984, 6.732], [2.976, 1.631, 11.422], [8.809, 9.937, 12.575], [9.738, 0.863, 8.863], [0.737, 4.295, 12.154], [5.798, 6.813, 7.146], [8.893, 5.604, 10.377], [4.536, 1.378, 8.969], [9.944, 0.983, 7.262], [3.575, 8.362, 7.594], [6.095, 6.636, 12.823], [6.461, 5.6, 6.317], [1.268, 0.684, 14.572], [6.073, 9.755, 6.987], [7.385, 8.875, 12.582], [9.519, 5.755, 8.881], [6.605, 8.215, 6.835], [3.15, 3.108, 7.353], [6.627, 10.364, 8.403], [1.504, 2.949, 9.281], [10.481, 7.232, 6.991], [4.429, 0.498, 22.6], [0.882, 9.476, 18.835], [0.927, 7.219, 23.99], [0.924, 8.473, 22.407], [9.8, 0.157, 16.973], [6.175, 4.635, 22.89], [6.988, 7.029, 17.724], [0.929, 5.748, 22.602], [6.175, 3.26, 24.36], [7.923, 8.475, 22.407], [9.676, 4.636, 22.89], [4.428, 1.968, 23.992], [8.05, 4.574, 19.084], [0.932, 2.94, 20.305], [9.715, 0.395, 18.955], [4.324, 4.225, 18.783], [7.926, 5.75, 22.6], [6.322, 7.092, 20.382], [2.698, 1.806, 20.523], [0.929, 3.222, 22.41], [6.244, 9.634, 20.625], [8.464, 8.306, 16.01], [2.702, 5.611, 19.0], [0.976, 8.187, 20.342], [2.598, 0.344, 19.045], [2.678, 0.82, 24.418], [2.676, 3.261, 24.368], [9.583, 7.062, 20.35], [7.89, 2.941, 20.296], [9.672, 0.821, 24.417], [2.678, 6.071, 24.418], [6.084, 4.355, 20.72], [9.621, 9.641, 20.765], [6.084, 5.487, 18.922], [0.95, 7.125, 15.316], [6.176, 8.511, 24.365], [7.927, 0.503, 22.591], [4.426, 5.75, 22.598], [2.711, 7.084, 20.555], [9.674, 9.885, 22.891], [4.378, 2.936, 20.322], [6.175, 6.069, 24.417], [9.676, 6.071, 24.416], [4.432, 8.474, 22.405], [4.423, 3.223, 22.409], [2.676, 9.885, 22.89], [4.407, 6.757, 18.744], [9.627, 1.901, 20.439], [0.925, 0.498, 22.607], [4.448, 8.123, 20.27], [4.428, 7.219, 23.99], [1.028, 6.873, 18.727], [2.677, 8.512, 24.359], [7.926, 1.969, 23.986], [6.033, 0.413, 19.044], [7.82, 1.35, 18.782], [7.926, 3.227, 22.404], [6.181, 0.818, 24.414], [7.925, 7.22, 23.991], [9.675, 3.263, 24.361], [6.179, 9.883, 22.889], [2.646, 4.359, 20.729], [0.929, 4.267, 18.71], [9.863, 5.504, 19.081], [7.963, 8.226, 20.423], [4.296, 9.468, 18.765], [0.926, 1.971, 23.994], [2.634, 9.606, 20.739], [2.677, 4.633, 22.894], [9.671, 8.512, 24.362], [9.846, 4.35, 20.819], [6.334, 4.459, 17.241], [0.934, 1.517, 18.802], [5.059, 7.453, 15.164], [4.378, 9.099, 16.347], [8.4, 9.033, 18.585], [2.475, -0.051, 16.951], [4.354, 3.905, 16.421], [9.669, 6.022, 17.148], [2.602, 2.512, 15.975], [4.405, 1.516, 18.63], [5.676, 4.914, 14.788], [9.329, 3.671, 15.75], [7.84, 5.38, 15.888], [0.832, 4.867, 15.991], [2.803, 5.334, 16.958], [6.112, 1.849, 20.521], [0.034, 8.329, 16.886], [9.61, 1.488, 15.164], [0.23, 7.065, 13.314], [2.578, 10.229, 12.696], [0.628, 4.68, 13.704]]}, "notes_on_the_results": {"known_limit": "Where our DFT code holds a lanthanide's 4f shell in the core, it uses pslibrary's PAW files with an added f projector. That projector was set by agreement with VASP, so a repeat in VASP isn't wholly independent. "}, "run_times": ["melt and quench of 2 cells with the learned potential PET-MAD, 64 runs (164 atoms): 2,054 to 5,279 s each on 4 vCPUs (AMD EPYC, Intel Xeon).", "r²SCAN relaxation in VASP, 128 runs (164 atoms): 1,186 to 5,922 s each on 16 vCPUs (AMD EPYC, Intel Xeon).", "HSE06 single point in VASP, 4 runs (164 atoms): 1,214 to 2,394 s each on 16 vCPUs (AMD EPYC)."]}